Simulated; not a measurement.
{"formula": "Mg15Sb", "space_group": "P-6m2", "property": "electric field gradients and quadrupole couplings", "method": {"name": "r²SCAN", "program": "dft", "known_error": "In our tests on 74 crystals, 83 quadrupole couplings of various elements lay typically 10% from the measured ones, and within 25% four times in five, though small ones can be far off."}, "notes": ["The gradients are for atoms at rest. Vzz is the tensor's principal value of largest size. A coupling is the size of eQVzz/h, for the isotope's tabulated quadrupole moment Q (Stone, IAEA, INDC(NDS)-0833, 2021). A site's number counts its element's sites in the structure's order.", "Spin–orbit coupling is left out, which can move the gradients at and beside Sb. In our tests it moved some heavy elements' by next to nothing, and Bi's in Bi₂Se₃ by over half."], "caution": "Some of these results are doubtful; see the notes after them.", "values": {"sites": {"Mg1": {"Vzz_1e21_V_per_m2": -0.05, "asymmetry": 0.0, "isotope": "25Mg", "quadrupole_coupling_size_MHz": 0.248, "highest_NQR_line_MHz": 0.074}, "Mg2": {"Vzz_1e21_V_per_m2": 0.07, "asymmetry": 0.0, "isotope": "25Mg", "quadrupole_coupling_size_MHz": 0.316, "highest_NQR_line_MHz": 0.095}, "Mg3": {"Vzz_1e21_V_per_m2": 0.12, "asymmetry": 0.54, "isotope": "25Mg", "quadrupole_coupling_size_MHz": 0.583, "highest_NQR_line_MHz": 0.166}, "Mg4": {"Vzz_1e21_V_per_m2": 0.89, "asymmetry": 0.06, "isotope": "25Mg", "quadrupole_coupling_size_MHz": 4.27, "highest_NQR_line_MHz": 1.28}, "Mg5": {"Vzz_1e21_V_per_m2": 0.47, "asymmetry": 0.43, "isotope": "25Mg", "quadrupole_coupling_size_MHz": 2.26, "highest_NQR_line_MHz": 0.655}, "Sb": {"Vzz_1e21_V_per_m2": 5.8, "asymmetry": 0.0, "Vzz_axis": "along c", "isotope": "121Sb", "quadrupole_coupling_size_MHz": 76.2, "highest_NQR_line_MHz": 22.8}}}, "structure": {"cell": {"a": 6.356, "c": 10.341}, "sites": [["Mg", "1a", 0, 0, 0], ["Mg", "2h", "1/3", "2/3", 0.249], ["Mg", "3j", 0.5007, 0.4993, 0], ["Mg", "3k", 0.4985, 0.5015, 0.5], ["Mg", "6n", 0.8322, 0.1678, 0.2501], ["Sb", "1b", 0, 0, 0.5]], "relaxed_in": "r²SCAN", "starting_structure": "a calculated one from the Materials Project"}, "ground_state": {"method": "r²SCAN", "program": "dft", "energy_above_hull_meV_per_atom": 49, "magnetic_order": "none"}, "notes_on_the_results": {"notes": ["At Sb, a coarser mesh of k-points changes the gradient by 8%.", "By Löwdin's projections, Sb's p orbital along the axis of Vzz holds 1.54 electrons, and the two across it 1.59 each on average. These counts move charge from anions to cations, so they compare only between sites with like neighbours, and to about 0.03 electron. In our tests an imbalance of under 0.2 electron followed the gradient poorly.", "At Mg1, Mg2, Mg3, Mg4 and Mg5, a coarser mesh of k-points may change the gradient by up to a quarter, or by 0.04 × 10²¹ V/m² where it is small."]}, "run_times": {"this_property": ["r²SCAN single point with electric field gradients (16 atoms, 600 k-points): 12 s on 16 vCPUs (Intel Xeon).", "r²SCAN single point with electric field gradients (16 atoms, 320 k-points): 30 s on 4 vCPUs (Intel Xeon).", "r²SCAN single point (16 atoms, 847 k-points): 31 s on 16 vCPUs (Intel Xeon).", "Together these used 13 vCPU-minutes."]}}